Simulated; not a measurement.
{"formula": "K2Se2O5", "space_group": "P1", "property": "spin–orbit splittings at the band edges", "method": {"name": "r²SCAN with spin–orbit coupling", "program": "dft", "known_error": "In our tests on 11 semiconductors with no atom heavier than tellurium, r²SCAN's split-off energies were typically 5% under the measured ones (in Carrier and Wei, arXiv:cond-mat/0403409), while its gaps are usually too narrow, and its spin splittings have had only one test against measurement (Sakano et al., arXiv:1205.3005)."}, "notes": ["The bands, and so the gap, were made self-consistent with spin–orbit coupling, with no atom moved.", "Coordinates of k are in the reciprocal axes of the conventional cell.", "The remaining notes are on the crystal's structure and ground state.", "The gap in r²SCAN is typically 20 to 30% too narrow, by our tests."], "caution": "The crystal's structure or ground state is in some doubt; see the notes after the results.", "values": {"r²SCAN_gap_without_the_coupling_eV": 3.91, "r²SCAN_gap_with_the_coupling_eV": 3.9, "valence_top_at": "zone-boundary point k = (0.5, 0.5, −0.5)", "conduction_bottom_at": "near k = (0, 0.54, −0.38)", "valence_spin_splitting_meV": 0, "valence_spin_splitting_coefficient_α_eV_Å": "under 0.05", "conduction_spin_splitting_meV": 9, "conduction_spin_splitting_coefficient_α_eV_Å": 0.05}, "structure": {"cell": {"a": 4.144, "b": 6.262, "c": 7.583, "alpha": 106.19, "beta": 99.85, "gamma": 90.23}, "sites": [["K", "1a", 0, 0, 0], ["K", "1a", 0.4053, 0.5939, 0.2957], ["Se", "1a", 0.019, 0.2117, 0.4778], ["Se", "1a", 0.5859, 0.4518, 0.8374], ["O", "1a", 0.2459, 1.0088, 0.3846], ["O", "1a", 0.3291, 0.4456, 0.6125], ["O", "1a", 0.4099, 0.2523, 0.8993], ["O", "1a", 0.4851, 0.6924, 0.9715], ["O", "1a", 0.8959, 0.33, 0.3088]], "relaxed_in": "r²SCAN", "starting_structure": "a calculated one from the Alexandria database"}, "ground_state": {"method": "r²SCAN", "program": "dft", "energy_above_hull_meV_per_atom": 39, "magnetic_order": "none"}, "notes_on_the_results": {"notes": ["Without the coupling, neither edge is a threefold level that lies clear of the other bands, so no split-off energy is given.", "Spins at the valence edge: the band's two branches lie within 1 meV of each other. Near the zone-boundary point k = (0.5, 0.5, −0.5) they have no splitting that is linear in k, or one with a coefficient under 0.05 eV Å. The fit gives about 0.016, which is too small to be resolved here.", "Spins at the conduction edge: the band's two branches lie 8.6 meV apart. The edge lies 0.129 Å⁻¹ from the zone-boundary point k = (0, 0.5, −0.5), where time reversal makes them meet, and 2.2 meV lower than the band there. Near that point they part by 2αk, with a linear coefficient α of 0.05 eV Å roughly along [1 0 1], under 0.05 roughly along [1 1 0], and next to nothing at right angles to both. The spins mix Rashba's pattern with a radial one. Their component along any one axis makes up at most 90% of their squared length, with each direction of k weighted by its splitting squared. Rashba's pattern makes up 40% of the spins' squared length, with the same weights.", "The remaining notes are on the crystal's structure and ground state.", "The crystal's relaxation moved far from the starting structure.", "The crystal lies 39 meV per atom above another structure of this formula, one from the Materials Project in space group Pbca."]}, "run_times": {"this_property": ["r²SCAN+SOC single point with band energies (9 atoms, 54 k-points, with a search for the band edges over many further k-points): 15 s on 16 vCPUs (AMD EPYC)."]}}